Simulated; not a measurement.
{"formula": "SrLa2C", "space_group": "P-3m1", "property": "magnetic ground state among collinear orders", "method": {"name": "r²SCAN", "program": "dft", "known_error": "On metals with no moment on V to Ni or in an f shell in our tests, it told rightly whether a magnet has a net moment or is an antiferromagnet in 4 of 7, gave moments to 7 of 18 that have no magnetic order, and made weak magnets' moments several times too large. Its competing phases and elements may have used any of our builds. Put on one zero, their energies agreed within 0.13 meV per atom in nine of ten, but about one magnetic run in fifty ended in another state."}, "notes": ["The moments are spins alone, and a site's is that within a sphere whose radius is about 0.4 of its atom's shortest bond."], "caution": "Some of these results are doubtful; see the notes after them.", "values": {"magnetic_order": "antiferromagnetic", "kind_of_order_is_decided_in_this_method": true, "net_moment_μB_per_formula_unit": 0.0, "site_moments_μB": {"La": [0.02, -0.02]}, "list_of_orders": [{"order": "an opposed order", "energy_meV_per_magnetic_atom": -12.5}, {"order": "spins opposed in all of the La–La pairs at 3.62 Å, none of the Sr–Sr pairs at 3.87 Å and all of the La–Sr pairs at 4.42 Å", "energy_meV_per_magnetic_atom": -6.9}, {"order": "spins opposed in 2/3 of the C–C pairs at 3.87 Å", "energy_meV_per_magnetic_atom": -6.8}, {"order": "parallel spins", "energy_meV_per_magnetic_atom": 0}]}, "structure": {"cell": {"a": 3.883, "c": 10.442}, "sites": [["Sr", "1a", 0, 0, 0], ["La", "2d", "1/3", "2/3", 0.3639], ["C", "1b", 0, 0, 0.5]], "relaxed_in": "r²SCAN", "starting_structure": "a calculated one from the Alexandria database"}, "ground_state": {"method": "r²SCAN", "program": "dft", "energy_above_hull_meV_per_atom": null}, "notes_on_the_results": {"notes": ["By their coarse meshes of k-points, the list's energies can be several meV off.", "Spins are opposed in all of the La–La pairs at 3.62 Å and in none at 3.88 Å. Each spin is spread over several atoms or lies between them. The spin density's absolute value adds up to 1.04 μB per formula unit, and the moments within atomic spheres, without their signs, to 0.04. The state that counts as parallel spins has a net moment of 0.19 μB per formula unit, though part of that state's own spin density is opposed, so that its absolute value adds up to 0.53. DFT often gives a metal weak moments that the real one lacks, so this one's may not be real.", "This is the lowest state found from 11 collinear starts. The list's distances and energies, per La, are from rougher runs with fewer k-points, on the structure relaxed from parallel spins. The order that ends lowest has all of La–La at 3.62 Å opposed. With the two compared states relaxed and with the full k-points, this state lies 17.0 meV per La below parallel spins. Most of the moment lies outside the spheres of the atoms that count as magnetic, so these energies aren't couplings between those atoms' spins. The list leaves out the starts that lost their opposed spins, or that were compared only on other k-points, and some higher states. With the full k-points, the start that is lowest in the list ends 3.3 meV per La above this order, before either is relaxed."]}}